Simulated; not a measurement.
{"formula": "Tm2CdS4", "space_group": "Fd-3m", "property": "the gap in a hybrid whose exact exchange follows the crystal's screening at every distance", "method": {"name": "a range-separated dielectric-dependent hybrid, starting from the crystal as relaxed in r²SCAN", "program": "dft", "run_in": "DD-RSH-CAM", "in_general": "DD-RSH-CAM (Chen et al., 2018, Phys. Rev. Materials 2, 073803) has full exact exchange at short range, and at long range a share 1/ε∞, by r²SCAN. Elements beyond Ni bring spin–orbit coupling, except beside some lanthanides. Zero-point motion is omitted. On 37 semiconductors without O or Cu, at measured cells, its mean error was 0.16 eV, and plain HSE06's 0.22. Many oxides' gaps are 0.5 to 1 eV too wide. The DFT code gives the permittivity, the screening and the levels. Our own scripts fit the range, and find the band edges, taking levels between the k-mesh's points from a like hybrid of shorter range.", "caveats": ["Our PAW files hold the 4f electrons of Tm in the core, as those of a trivalent ion, so its 4f moments and levels are left out unless a method treats that shell by name."]}, "notes": ["The DFT code calculated the crystal as relaxed in r²SCAN, with no atom moved, and made its orbitals self-consistent in the dielectric-dependent hybrid DD-RSH-CAM. Here its share of exact exchange falls from 100% at short range to 18.1% at long range, and the rest is PBE's. The share is half way down when two electrons are 0.38 Å apart.", "The share at long range is the inverse of the electronic permittivity, which by perturbation theory in r²SCAN is 5.54.", "The 4f electrons of Tm are held in the core, so this is the gap between the other bands, and any 4f level inside it is missed. The hybrid's stated error wasn't measured on such crystals.", "The DFT code can't include spin–orbit coupling with that core."], "values": {"band_gap_by_DD-RSH-CAM_in_eV": 2.69, "excess_of_the_least_direct_gap_over_the_band_gap_by_DD-RSH-CAM_in_eV": 0, "electronic_permittivity_by_r²SCAN": 5.54, "inverse_range_of_the_screening_in_Å⁻¹": 1.25}, "structure": {"origin_choice": 2, "cell": {"a": 11.113}, "sites": [["Tm", "16c", 0, 0, 0], ["Cd", "8b", 0.375, 0.375, 0.375], ["S", "32e", 0.2422, 0.2422, 0.2422]], "relaxed_in": "r²SCAN", "starting_structure": "a calculated one from the Materials Project"}, "notes_on_the_results": {"notes": ["The inverse range, μ = 1.25 Å⁻¹, is fitted to the screening, as calculated at 1458 wavevectors in the random-phase approximation on r²SCAN's bands.", "Band gap in DD-RSH-CAM, without spin–orbit coupling: 2.69 eV, direct, at Γ."]}, "run_times": {"this_calculation": ["r²SCAN DFPT permittivity and Born charges with their ground state (14 atoms, 4×4×4 k-mesh, 6×6×6 k-mesh for the field's response in a reduced basis): 3.0 min on 16 vCPUs (AMD EPYC).", "RPA@r²SCAN dielectric matrix at one q-point with its ground state (14 atoms, 1 k-point, 1,431 empty bands, 150 eV screening cutoff): 26 s on 16 vCPUs (AMD EPYC).", "DD-RSH-CAM single point (14 atoms, 3×3×3 k-mesh): 61 s on 16 vCPUs (AMD EPYC).", "DD-RSH-CAM's screened stand-in single point with band energies (14 atoms, 3×3×3 k-mesh, bands at 1 k-point): 83 s on 16 vCPUs (AMD EPYC).", "Together these used 94 vCPU-minutes."]}}